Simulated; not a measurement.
{"step": "Hf(cyclo[CCHCHCHCH])CpCl2* → HfCpCl2* + cyclo[CCHCHCHCH]*", "abbreviations": {"Cp": "cyclopentadienyl, C5H5"}, "face": "HfN(100)", "about": "Part of a network of reactions for the thermal atomic layer deposition of HfN on itself. The slab was cut from the crystal at rev-vdW-DF2's lattice (a = 4.529 Å), and is 6.9 Å thick, with its lowest 50% of atoms held and Hf and N outermost. In rev-vdW-DF2 it had the lowest surface energy of 6 endings with the film's own formula, of 6 low-index faces that aren't polar, each in its smallest cell. In rev-vdW-DF2's tests of this slab with Cl, CO and an adatom, a finer k-mesh than the energies' moved an energy of adsorption by up to 0.02 eV (1.1%), a wider cell (where the site was the same) by 0.01 eV (0.6%), and more held layers by 0.07 eV (3.0%), where the percentages are of those energies' mean size. Its low work function can bring the program's warning of density in the vacuum, but 7.5 Å more vacuum moved the energies of NH₃, NH₂ and Br by at most 0.001 eV (0.1% of their binding). Vibrations are taken on a rigid slab, so by the reduced mass the stretch of a bond to one of its N, other than H's, can be a quarter or more too low.", "method": "Plane-wave PAW DFT in our DFT code. rev-vdW-DF2 made the structures and vibrations, from starts that learned potentials proposed, and r²SCAN+rVV10, optB88-vdW and RPBE are single points on those structures. optB88-vdW is close kin to rev-vdW-DF2, so their agreement shows little, and RPBE has no dispersion, so it binds large fragments too weakly. A star marks what is adsorbed. Each fragment is alone in its cell on a clean face, where a film that grows is crowded and rough. Energies are electronic, with no zero-point energy unless they say so. The slab is Hf60N60, with its lowest 60 atoms held, in a cell of 1.54 nm² by 27.5 Å, with a dipole correction. Its k-mesh is 2×2 shifted for structures and 3×3 shifted for energies, which are extrapolated from a Gaussian smearing of 0.2 eV. Each energy had a search for lower electronic states. rev-vdW-DF2's also tested for a magnet, and the other methods have spin only where it found one. Wavenumbers are with the slab held still, so by the reduced mass the stretch of a bond to one of its atoms is too low, by up to about half where that atom is much the lighter. Reactants and products are each at their lowest found, and apart, from runs that aren't among those timed here. Atoms count as bonded within 1.22 times the sum of their covalent radii plus 0.1 Å, and hollows of different stacking aren't told apart.", "search": "The learned potential PET-MAD began 32 scans, and refined the lowest, which it also tried at 24 other places. Another learned potential climbed from 32 copies of the lowest tops. DFT tried 2 of the lowest paths, and a lower one may exist. Moves between sites and conformers are taken to be faster than the step. One calculator jumped between all these structures, which is the likely cause of any warning on its trajectory's energy.", "known_errors": ["Against 15 barriers of small molecules on Ru, Rh, Ir and NiAl, derived from measurements (three are those of functionals that match molecular beams, one of them RPBE), the mean absolute error was 0.41 eV (46% of the mean size) in rev-vdW-DF2, 0.50 (55%) in r²SCAN+rVV10, 0.35 (39%) in optB88-vdW and 0.16 (18%) in RPBE. On average rev-vdW-DF2 put the 7 from the gas 0.56 eV (77%) too low, the 5 splittings on the surface 0.29 eV (31%) too low and the 3 recombinations 0.28 eV (22%) too high. In rev-vdW-DF2, 29 differences between them of over 0.2 eV (0.87 on average) were 58% off, and 86% had the right sign. So rev-vdW-DF2 missed our pass mark (0.2 eV and 25%, with differences under 50% off and 85% right in sign). RPBE met it. Trends between faces are barely tested. No measured case had a halogen, a precursor or a large ligand, or was on Mo or a silicide.", "In all 26 whole reactions that were checked against tabulated enthalpies (of metal halides, carbonyls and RuO₄), all four methods put the way from the gaseous precursor to the film too far uphill, by a mean 1.6 to 1.9 eV a molecule (47% to 57% of the mean size). Their spread doesn't show this error, and how it's shared among the steps is unknown.", "A random 162 steps were searched again on PET-MAD alone, about three times as hard and from another seed. In rev-vdW-DF2 its top was over 0.1 eV lower (about 14% of a typical barrier) in 24, and that much higher in 11. Only 10 of the lower ones were converged saddles that lead to the products, and those were at most 0.5 eV lower.", "As a test of the program alone, VASP made r²SCAN+rVV10 single points on the same structures for 1099 steps of smaller fragments without spin. Its barriers differed from our DFT code's by a mean 0.004 eV (0.6% of their mean size), and by at most 0.03."], "outcome": "The top is a saddle that was converged on DFT's forces, with a negative curvature along its mode. DFT relaxations from its two sides gave the structures before and after it. Those could stop at 0.05 eV/Å, so either may be a shelf and no true minimum. The saddle's mode hardly changes the reacting Hf–C distance, so it's mainly another motion, such as a turn, a slide or an approach to the slab.", "top_above_the_reactants_eV": {"rev-vdW-DF2": 1.29, "r²SCAN+rVV10": 1.3, "optB88-vdW": 1.24, "RPBE": 0.92, "range": "0.38 eV, 32% of their mean size (0.06 eV without RPBE)"}, "reaction_energy_eV": {"rev-vdW-DF2": 0.57, "r²SCAN+rVV10": 0.52, "optB88-vdW": 0.55, "RPBE": 0.28, "range": "0.29 eV, 60% of their mean size (0.05 eV without RPBE)", "signs": "agree"}, "rates": {"about": "By transition-state theory, at kT/h over the highest in free energy of the top and the two sides, with no tunnelling, diffusion or count of equivalent paths. Where two fragments meet, a constant is per site, and is to be multiplied by both coverages. The adsorbate's atoms vibrate harmonically on a rigid slab, with imaginary modes and those under 50 cm⁻¹ raised to that, which understates the entropy of what is loosely bound.", "°C": [200, 300, 400], "forward": {"rev-vdW-DF2_zero_point_change_to_the_top_eV": 0.01, "rev-vdW-DF2_prefactor_over_the_top_at_300_°C_per_s": "8.1e+12", "log10_rate_constant_per_s": {"rev-vdW-DF2": [-1.0, 1.4, 3.2], "r²SCAN+rVV10": [-1.1, 1.3, 3.1], "optB88-vdW": [-0.4, 1.9, 3.5], "RPBE": [3.0, 4.7, 5.9], "range": [4.1, 3.4, 2.8], "range_without_RPBE": [0.7, 0.6, 0.4]}}, "backward": {"rev-vdW-DF2_zero_point_change_to_the_top_eV": 0.07, "rev-vdW-DF2_prefactor_over_the_top_at_300_°C_per_s": "9.4e+11", "log10_rate_constant_per_s": {"rev-vdW-DF2": [3.6, 5.1, 6.1], "r²SCAN+rVV10": [3.0, 4.5, 5.6], "optB88-vdW": [3.9, 5.3, 6.3], "RPBE": [4.5, 5.8, 6.7], "range": [1.5, 1.3, 1.1], "range_without_RPBE": [0.9, 0.8, 0.7]}}}, "in_rev-vdW-DF2": {"apart": {"Hf(cyclo[CCHCHCHCH])CpCl2*": "Hf to 4 Hf and 1 N; C to 1 Hf (×2); Cl to 1 Hf (×2)", "HfCpCl2*": "Hf to 4 Hf and 1 N; Cl to 1 Hf (×2)", "cyclo[CCHCHCHCH]*": "C to 1 Hf (×3)"}, "along_the_path": {"before": {"eV_against_the_top_on_the_structures_mesh": -1.29, "parting_Hf1–C12_Å": 2.41, "bonded": "Hf to 4 Hf and 1 N; C to 1 Hf (×3); Cl to 1 Hf (×2)"}, "top": {"eV_against_the_top_on_the_structures_mesh": 0.0, "parting_Hf1–C12_Å": 2.61, "bonded": "Hf to 4 Hf and 1 N; C to 2 Hf; C to 1 Hf (×3); Cl to 1 Hf (×2)"}, "after": {"eV_against_the_top_on_the_structures_mesh": -0.21, "parting_Hf1–C12_Å": 3.67, "bonded": "Hf to 4 Hf and 1 N; C to 2 Hf; C to 1 Hf (×4); Cl to 1 Hf (×2)"}}, "at_the_top": {"bonds_to_the_slab_Å": {"Hf1–N(s)": [2.42], "Hf1–Hf(s)": [3.16, 3.27, 3.63, 3.7], "C12–Hf(s)": [2.45, 2.73], "C15–Hf(s)": [2.78], "C17–Hf(s)": [2.51], "C19–Hf(s)": [2.43], "Cl21–Hf(s)": [2.51], "Cl22–Hf(s)": [2.61]}, "own_bonds_Å": {"Hf1–C2": 2.53, "Hf1–C4": 2.52, "C2–C4": 1.42, "Hf1–C6": 2.53, "C4–C6": 1.42, "Hf1–C8": 2.55, "C6–C8": 1.42, "Hf1–C10": 2.53, "C2–C10": 1.42, "C8–C10": 1.42, "Hf1–C12": 2.61, "C12–C13": 1.44, "C13–C15": 1.41, "C15–C17": 1.43, "C12–C19": 1.47, "C17–C19": 1.42, "Hf1–Cl21": 2.71, "Hf1–Cl22": 2.59}, "bader_charge_e": -1.45, "bader_charges_e": {"Hf1": 1.71, "C2": -0.13, "C4": -0.15, "C6": -0.17, "C8": -0.13, "C10": -0.15, "C12": -0.61, "C13": -0.07, "C15": -0.16, "C17": -0.2, "C19": -0.2, "Cl21": -0.72, "Cl22": -0.72}, "work_function_eV": {"clean": 2.87, "with_it": 3.28}, "d_band_centre_of_the_bonded_atoms_when_clean_eV": 1.44, "largest_move_of_a_slab_atom_Å": 0.46, "wavenumbers_cm-1": "29i 39 52 67 81 85 101 110 130 137 161 173 194 200 231 243 249 269 284 291 343 578 590 595 614 743 758 763 795 803 810 822 829 833 843 860 882 901 971 1002 1006 1015 1035 1057 1059 1073 1126 1135 1231 1249 1330 1361 1369 1375 1384 1425 1431 3020 3046 3097 3117 3135 3140 3152 3161 3176", "structure_Å": "Hf1 0.00 0.00 2.50; C2 -0.88 0.40 4.84; H3 -1.18 1.42 5.07; C4 -1.70 -0.60 4.26; H5 -2.75 -0.49 3.98; C6 -0.91 -1.76 4.06; H7 -1.26 -2.72 3.69; C8 0.40 -1.47 4.54; H9 1.24 -2.16 4.57; C10 0.42 -0.13 4.99; H11 1.29 0.39 5.39; C12 1.88 -1.77 2.14; C13 3.24 -1.84 2.58; H14 3.93 -1.00 2.58; C15 3.63 -3.16 2.89; H16 4.62 -3.50 3.21; C17 2.47 -3.99 2.79; H18 2.38 -5.03 3.09; C19 1.42 -3.16 2.33; H20 0.36 -3.46 2.29; Cl21 -1.94 1.90 2.48; Cl22 1.46 2.14 2.58; Hf(s) -1.23 -1.44 -0.03; Hf(s) 1.18 2.47 0.01; Hf(s) 1.94 -0.67 -0.04; Hf(s) -1.97 1.71 -0.03; N(s) 0.01 0.51 0.13; Hf(s) 2.70 -3.63 0.31"}}, "notes": ["Whatever has over nine atoms other than H is in a wider cell than the rest. Each energy is taken against its own cell's clean slab."], "run_times": ["a search for a fragment's poses with the learned potential PET-MAD (142 atoms): 1,166 s on 16 vCPUs (AMD EPYC).", "a search for a step's saddles with the learned potential PET-MAD (142 atoms): 2,153 s on 16 vCPUs (AMD EPYC).", "rev-vdW-DF2 search for a saddle and its ends in our DFT code, with the learned potential PET-MAD choosing the steps, 2 runs (142 atoms): 2,002 to 2,159 s each on 16 vCPUs (AMD EPYC).", "rev-vdW-DF2 relaxation of a slab in our DFT code (120 atoms): 125 s on 16 vCPUs (AMD EPYC).", "a run of our DFT code that needed more memory, 2 runs (120 to 142 atoms): 244 to 345 s each on 16 vCPUs (AMD EPYC).", "rev-vdW-DF2 single point on a slab in our DFT code, with a search for lower electronic states, 2 runs (120 to 142 atoms): 1,102 to 3,801 s each on 32 vCPUs (Intel Xeon).", "r²SCAN+rVV10 single point on a slab in our DFT code, with a search for lower electronic states, 2 runs (120 to 142 atoms): 581 to 994 s each on 16 vCPUs (AMD EPYC, Intel Xeon).", "optB88-vdW single point on a slab in our DFT code, with a search for lower electronic states, 2 runs (120 to 142 atoms): 158 to 323 s each on 16 vCPUs (AMD EPYC, Intel Xeon).", "RPBE single point on a slab in our DFT code, with a search for lower electronic states, 2 runs (120 to 142 atoms): 216 to 226 s each on 16 vCPUs (Intel Xeon).", "rev-vdW-DF2 single point on a slab in our DFT code, with a search for lower electronic states (120 atoms): 122 s on 16 vCPUs (AMD EPYC).", "searches for saddles and their ends with a learned potential, and not DFT (142 atoms): 15 s on one shared H100.", "rev-vdW-DF2 force constants of an adsorbate by finite differences in our DFT code, 4 runs (142 atoms): 1,362 to 2,028 s each on 16 vCPUs (AMD EPYC)."]}